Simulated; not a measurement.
{"formula": "Be4Te3Se", "space_group": "P-4m2", "property": "point defect", "of": {"defect": "Se vacancy"}, "method": {"name": "r²SCAN supercell at one k-point, searched from several starting structures in PBEsol, corrected for its size, and set against HSE06's band edges", "program": "VASP 6.6.1, with our DFT code for the band edges and the permittivity, and pydefect 0.10.1 for the correction", "known_error": "Seven anion vacancies' levels were 0.6 eV from measured ones on average; formation energies were 0.5 eV off for Schottky and Frenkel pairs, nearly all in halides, and a like calculation of neutral oxygen vacancies was 0.8 eV off."}, "notes": ["Charges from +2 to −4 were calculated, in a supercell of 64 atoms whose images lie 11.1 Å apart. There, at one mean-value k-point, away from Γ, VASP relaxed 21 defect structures with PBEsol, and then, with r²SCAN, the best at each charge that the defect held. A relaxation stops, often at its first step in the second functional, once it is predicted to gain under 4 meV more in the first or 8 meV in the second, and that gain is counted. One that runs out of steps may have up to 50 meV left. The size correction (after Kumagai and Oba) uses a static permittivity of 8.1 to 8.2 by axis.", "The remaining notes are on the crystal's structure and ground state.", "The gap in r²SCAN is typically 20 to 30% too narrow, by our tests.", "With spin–orbit coupling a gap in r²SCAN is usually too narrow, so it needn't be nearer the real one than the gap without."], "values": {"host_band_gap_eV": 2.63, "stable_charges": [2, 1, 0, -2], "transition_levels": [{"charges": "+2/+1", "above_valence_band_eV": 1.36, "below_conduction_band_eV": 1.27}, {"charges": "+1/0", "above_valence_band_eV": 1.56, "below_conduction_band_eV": 1.07}, {"charges": "0/-2", "above_valence_band_eV": 2.12, "below_conduction_band_eV": 0.51}], "formation_energy_with_fermi_level_at_valence_band_top_eV": {"+2": 0.51, "+1": 1.87, "0": 3.43, "-1": 5.7, "-2": 7.66, "-3": 10.5, "-4": 13.68}, "formation_energy_with_fermi_level_in_mid_gap_eV": 3.13, "growth_for_these_energies": {"favours_the_defect": "most", "chemical_potentials_from_elements_at_0_K_eV": {"Se": -1.88}, "in_equilibrium_with": ["the phases into which the crystal would decompose, in its place", "elemental Be", "solid BeSe from the Materials Project"]}, "opposite_growth": {"chemical_potentials_from_elements_at_0_K_eV": {"Se": -0.95}, "in_equilibrium_with": ["the phases into which the crystal would decompose, in its place", "elemental Te", "solid BeSe from the Materials Project", "solid BeTe from the Materials Project"], "adds_to_formation_energy_eV": 0.93}, "unpaired_electrons": {"+2": 0, "+1": 1, "0": 0, "-2": 0}, "capture_of_a_carrier": {"charge_before": 1, "captures": "hole", "zero_phonon_line_eV": 1.36, "relaxation_energy_eV": 0.48, "mean_phonon_energy_meV": 38, "huang_rhys_factor": 12.8, "classical_barrier_to_nonradiative_capture_eV": 0.39, "emission_peak_if_radiative_eV": 0.87, "emission_width_at_300_K_eV": 0.4}}, "structure": {"cell": {"a": 3.92, "c": 11.049}, "sites": [["Be", "2g", 0, 0.5, 0.13], ["Be", "2g", 0, 0.5, 0.6103], ["Te", "1a", 0, 0, 0], ["Te", "2f", 0.5, 0.5, 0.2595], ["Se", "1d", 0, 0, 0.5]], "relaxed_in": "r²SCAN", "starting_structure": "a calculated one, made by putting other elements into a structure from the Materials Project or the Crystallography Open Database and relaxing it with the learned potential PET-OMat"}, "ground_state": {"method": "r²SCAN", "program": "our DFT code", "energy_above_hull_meV_per_atom": 28, "magnetic_order": "none"}, "notes_on_the_results": {"notes": ["Aligned by the mean electrostatic potential, HSE06's valence-band top lies 0.30 eV below r²SCAN's, and its conduction-band bottom 0.03 eV above r²SCAN's, whose gap is 2.30 eV with the supercell's settings. These values leave out spin–orbit coupling, which narrows the ground state's gap by 0.28 eV. Unless it is said below, a deep level stays put while those edges move, so its depth changes by that edge's shift.", "The level (0/−2) takes more than one electron at once (negative U), and there the charge −1 lies 0.16 eV higher.", "At a charge of +2, its 4 nearest Be (at first 2.31 Å away) move about 0.7 Å outwards. At a charge of +1, with one unpaired electron and 65% of the atoms' spin on four Be, its 4 nearest Be (at first 2.31 Å away) move about 0.4 Å outwards. At a charge of 0, its 4 nearest Be (at first 2.31 Å away) move by under 0.05 Å on average. At a charge of −2, one Be atom nearby moves 2.5 Å, into the empty site, and then has 3 Be at 2.06 to 2.33 Å.", "At a charge of −4 it or the atoms near it can rearrange, but the best such structure that was found misses being stable by 0.77 eV where it comes nearest: one Be atom nearby moves 2.7 Å, into the empty site, and then has 3 Be at 2.09 to 2.33 Å.", "These energies put the crystal 28 meV per atom above its competing phases of other formulas, which is within the functional's error, so it is taken as level with them, which narrows the chemical potentials' range or fixes them.", "At a charge of +1 the defect can capture a hole from the valence-band top, which frees 1.36 eV. The atoms then move, by 2.0 amu^½ Å in mass-weighted distance, and give 0.48 eV to phonons, so the emission peaks at 0.87 eV. Of that relaxation, 0.05 eV is the correction for the cell's size, mostly for the ions' polarisation beyond it. The motion and its forces are only those within the cell. By the forces that set off that motion, the phonons' mean energy is 38 meV, and so the Huang–Rhys factor is 13. That makes the band 0.32 eV wide at half its height in the cold, and 0.40 eV at 300 K. The two states' parabolas cross 0.39 eV up, which is the classical barrier to capture without light. Any error in HSE06's gap passes into these energies. Stiff modes rule the phonons' mean energy, so the Huang–Rhys factor is a lower bound. In our tests in GaN, this method's emission peaks were 0.15 to 0.9 eV too low.", "The size correction reaches 3.4 eV, so the energy at a charge of −3 and −4 is less sure. The charge +1 is stable by only 0.10 eV, which is within this method's error, so it may not be stable at all. At a charge of −2 it has in effect become Be on Se's site beside a vacancy of Be. No barrier to that change was calculated, so a plain vacancy may persist, with other levels. Only the nearest neighbours are listed, so longer bonds may be left out. HSE06 often makes so wide a gap too narrow, by a few tenths of an eV or, in the widest, by over 2 eV, so levels may lie further from one edge or both than is given, and one just inside the true gap may be missed. The edges' error also passes into the formation energies of charged states, and of those with a shallow or localised carrier."]}, "run_times": {"this_property": ["Our DFT code, r²SCAN single point (8 atoms, 50 k-points): 6 s on 4 vCPUs (AMD EPYC).", "Our DFT code, HSE06 single point with band energies (8 atoms, 50 k-points, bands at 3 k-points): 40 s on 16 vCPUs (AMD EPYC).", "Our DFT code, r²SCAN single point with band energies (8 atoms, 128 k-points, bands at 4 k-points): 10 s on 4 vCPUs (AMD EPYC).", "Our DFT code, r²SCAN DFPT Γ-point phonons, permittivity and Born charges with their ground state (8 atoms, 100 k-points, further k-points of its own for the field's response): 30 s on 16 vCPUs (AMD EPYC).", "pydefect, finite-size charge corrections, 25 runs: 2 to 3 s each on 4 vCPUs (AMD EPYC), summing to 60 s.", "Its runs, timed or not, include those on the perfect crystal, and any on an element, but not those behind its hull of competing phases."]}}